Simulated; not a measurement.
{"series": "Ions by the loss of Me from HfCpMeₙ, in the gas", "what_changes": "the number of Me ligands, n", "about": "These values are gathered from the members' own records, and the series may have further members that aren't given here. A pair of members is compared in the methods that have both. The methods disagree on it if two put it in opposite orders, each by more than any stated margin, and it's otherwise too close to tell if one is within that margin. Signs are counted likewise. A percentage is null where the mean size is within the margin. Agreement between methods doesn't show that they're right.", "quantities": [{"quantity": "the threshold at 0 K of dissociative attachment, with the electron on what is lost, in eV", "methods_and_checks": ["A threshold is the least energy that an electron has to bring for the parts at rest, with no barrier or resonance calculated, and a negative one means that the step gives out energy. Single points in PySCF, in a triple-zeta basis with diffuse functions (quadruple zeta for CCSD(T)), on ωB97X-D3(BJ) structures, with a shared spin–orbit shift and, unless the value is vertical, zero-point energy. A member may never have been made. Each ion has the lowest form that any start reached. Other isomers weren't searched for, and may lie lower. Thresholds of attachment aren't checked against measurements."], "members": [{"member": "e⁻ + HfCpMe → HfCp + CH3⁻", "note": "In ωB97M-V, HfCpMe is a mixture of spins (⟨S²⟩ is 0.41, against 0.00 for a pure singlet), and no energy is corrected for that. In the reference determinant of CCSD(T), HfCp is a mixture of spins (⟨S²⟩ is 0.97, against 0.75 for a pure doublet), which makes CCSD(T) and B2GP-PLYP-D3(BJ) less sure.", "ωB97M-V": 3.08, "PBE0-D3(BJ)": 3.14, "r²SCAN-D4": 3.13, "B2GP-PLYP-D3(BJ)": 3.13, "CCSD(T)": 2.89}, {"member": "e⁻ + HfCpMe2 → HfCpMe + CH3⁻", "note": "In ωB97M-V, HfCpMe is a mixture of spins (⟨S²⟩ is 0.41, against 0.00 for a pure singlet), and no energy is corrected for that.", "ωB97M-V": 3.04, "PBE0-D3(BJ)": 3.19, "r²SCAN-D4": 3.19, "B2GP-PLYP-D3(BJ)": 3.18, "CCSD(T)": 3.02}, {"member": "e⁻ + HfCpMe3 → HfCpMe2 + CH3⁻", "ωB97M-V": 3.37, "PBE0-D3(BJ)": 3.35, "r²SCAN-D4": 3.3, "B2GP-PLYP-D3(BJ)": 3.41}], "agreement": {"margin": 0.05, "all methods": {"on_each_member's_sign": {"agree": 3, "disagree": 0}, "on_each_pair's_order": {"agree": 2, "disagree": 0, "too_close_to_tell": 1}}, "PBE0-D3(BJ) against ωB97M-V": {"on_each_member's_sign": {"agree": 3, "disagree": 0}, "on_each_pair's_order": {"agree": 2, "disagree": 0, "too_close_to_tell": 1}, "mean_difference": 0.0633, "mean_absolute_difference_as_percent_of_the_mean_size": 2.4, "mean_absolute_difference_in_changes_between_members_as_percent_of_their_mean_size": 51.5}, "r²SCAN-D4 against ωB97M-V": {"on_each_member's_sign": {"agree": 3, "disagree": 0}, "on_each_pair's_order": {"agree": 2, "disagree": 0, "too_close_to_tell": 1}, "mean_difference": 0.0433, "mean_absolute_difference_as_percent_of_the_mean_size": 2.8, "mean_absolute_difference_in_changes_between_members_as_percent_of_their_mean_size": 66.7}, "B2GP-PLYP-D3(BJ) against ωB97M-V": {"on_each_member's_sign": {"agree": 3, "disagree": 0}, "on_each_pair's_order": {"agree": 2, "disagree": 0, "too_close_to_tell": 1}, "mean_difference": 0.0767, "mean_absolute_difference_as_percent_of_the_mean_size": 2.4, "mean_absolute_difference_in_changes_between_members_as_percent_of_their_mean_size": 30.3}, "CCSD(T) against ωB97M-V": {"on_each_member's_sign": {"agree": 2, "disagree": 0}, "on_each_pair's_order": {"agree": 0, "disagree": 0, "too_close_to_tell": 1}, "mean_difference": -0.105, "mean_absolute_difference_as_percent_of_the_mean_size": 3.4, "mean_absolute_difference_in_changes_between_members_as_percent_of_their_mean_size": null}}}, {"quantity": "the threshold at 0 K of dissociative ionisation, in eV", "methods_and_checks": ["A threshold is the least energy that an electron has to bring for the parts at rest, with no barrier or resonance calculated, and a negative one means that the step gives out energy. Single points in PySCF, in a triple-zeta basis with diffuse functions (quadruple zeta for CCSD(T)), on ωB97X-D3(BJ) structures, with a shared spin–orbit shift and, unless the value is vertical, zero-point energy. A member may never have been made. Each ion has the lowest form that any start reached. Other isomers weren't searched for, and may lie lower. The check that follows covers only the members that are marked as within it. On 16 measured thresholds of dissociative ionisation (of halomethanes, three hydrides and three carbonyls), ωB97M-V is off by a mean of 0.25 eV (2.1%), which passes the limit of 3% that was set beforehand, as do its trends."], "members": [{"member": "e⁻ + HfCpMe → HfCp⁺ + CH3 + 2 e⁻", "note": "The methods disagree on the spin of HfCp⁺: the triplet is lower in PBE0-D3(BJ) and r²SCAN-D4, by up to 0.08 eV. The relaxed HfCp⁺ is taken as the singlet in every method. In ωB97M-V, HfCpMe is a mixture of spins (⟨S²⟩ is 0.41, against 0.00 for a pure singlet), and no energy is corrected for that. Its own record has more doubts.", "ωB97M-V": 9.11, "PBE0-D3(BJ)": 8.97, "r²SCAN-D4": 8.9, "B2GP-PLYP-D3(BJ)": 9.02, "CCSD(T)": 9.11}, {"member": "e⁻ + HfCpMe2 → HfCpMe⁺ + CH3 + 2 e⁻", "ωB97M-V": 9.19, "PBE0-D3(BJ)": 9.03, "r²SCAN-D4": 8.98, "B2GP-PLYP-D3(BJ)": 9.1, "CCSD(T)": 9.18}, {"member": "e⁻ + HfCpMe3 → HfCpMe2⁺ + CH3 + 2 e⁻", "ωB97M-V": 9.35, "PBE0-D3(BJ)": 9.17, "r²SCAN-D4": 9.13, "B2GP-PLYP-D3(BJ)": 9.28}], "agreement": {"margin": 0.05, "all methods": {"on_each_member's_sign": {"agree": 3, "disagree": 0}, "on_each_pair's_order": {"agree": 3, "disagree": 0}}, "PBE0-D3(BJ) against ωB97M-V": {"on_each_member's_sign": {"agree": 3, "disagree": 0}, "on_each_pair's_order": {"agree": 3, "disagree": 0}, "mean_difference": -0.16, "mean_absolute_difference_as_percent_of_the_mean_size": 1.7, "mean_absolute_difference_in_changes_between_members_as_percent_of_their_mean_size": 16.7}, "r²SCAN-D4 against ωB97M-V": {"on_each_member's_sign": {"agree": 3, "disagree": 0}, "on_each_pair's_order": {"agree": 3, "disagree": 0}, "mean_difference": -0.213, "mean_absolute_difference_as_percent_of_the_mean_size": 2.3, "mean_absolute_difference_in_changes_between_members_as_percent_of_their_mean_size": 4.2}, "B2GP-PLYP-D3(BJ) against ωB97M-V": {"on_each_member's_sign": {"agree": 3, "disagree": 0}, "on_each_pair's_order": {"agree": 3, "disagree": 0}, "mean_difference": -0.0833, "mean_absolute_difference_as_percent_of_the_mean_size": 0.9, "mean_absolute_difference_in_changes_between_members_as_percent_of_their_mean_size": 8.3}, "CCSD(T) against ωB97M-V": {"on_each_member's_sign": {"agree": 2, "disagree": 0}, "on_each_pair's_order": {"agree": 1, "disagree": 0}, "mean_difference": -0.005, "mean_absolute_difference_as_percent_of_the_mean_size": 0.1, "mean_absolute_difference_in_changes_between_members_as_percent_of_their_mean_size": 12.5}}}, {"quantity": "the threshold at 0 K of dissociative attachment, with the electron on what remains, in eV", "methods_and_checks": ["A threshold is the least energy that an electron has to bring for the parts at rest, with no barrier or resonance calculated, and a negative one means that the step gives out energy. Single points in PySCF, in a triple-zeta basis with diffuse functions (quadruple zeta for CCSD(T)), on ωB97X-D3(BJ) structures, with a shared spin–orbit shift and, unless the value is vertical, zero-point energy. A member may never have been made. Each ion has the lowest form that any start reached. Other isomers weren't searched for, and may lie lower. Thresholds of attachment aren't checked against measurements."], "members": [{"member": "e⁻ + HfCpMe → HfCp⁻ + CH3", "note": "ωB97M-V is 0.35 eV from CCSD(T) for this value, so the main value is unsure. In ωB97M-V, HfCpMe is a mixture of spins (⟨S²⟩ is 0.41, against 0.00 for a pure singlet), and no energy is corrected for that. Its own record has more doubts.", "ωB97M-V": 2.91, "PBE0-D3(BJ)": 2.58, "r²SCAN-D4": 2.46, "B2GP-PLYP-D3(BJ)": 2.79, "CCSD(T)": 2.55}, {"member": "e⁻ + HfCpMe2 → HfCpMe⁻ + CH3", "note": "In the reference determinant of B2GP-PLYP-D3(BJ), HfCpMe⁻ is a mixture of spins (⟨S²⟩ is 0.98, against 0.75 for a pure doublet), which makes B2GP-PLYP-D3(BJ) less sure.", "ωB97M-V": 2.75, "PBE0-D3(BJ)": 2.71, "r²SCAN-D4": 2.6, "B2GP-PLYP-D3(BJ)": 2.71, "CCSD(T)": 2.51}, {"member": "e⁻ + HfCpMe3 → HfCpMe2⁻ + CH3", "ωB97M-V": 3.17, "PBE0-D3(BJ)": 3.03, "r²SCAN-D4": 2.92, "B2GP-PLYP-D3(BJ)": 2.98}], "agreement": {"margin": 0.05, "all methods": {"on_each_member's_sign": {"agree": 3, "disagree": 0}, "on_each_pair's_order": {"agree": 2, "disagree": 1}}, "PBE0-D3(BJ) against ωB97M-V": {"on_each_member's_sign": {"agree": 3, "disagree": 0}, "on_each_pair's_order": {"agree": 2, "disagree": 1}, "mean_difference": -0.17, "mean_absolute_difference_as_percent_of_the_mean_size": 5.8, "mean_absolute_difference_in_changes_between_members_as_percent_of_their_mean_size": 69.0}, "r²SCAN-D4 against ωB97M-V": {"on_each_member's_sign": {"agree": 3, "disagree": 0}, "on_each_pair's_order": {"agree": 2, "disagree": 1}, "mean_difference": -0.283, "mean_absolute_difference_as_percent_of_the_mean_size": 9.6, "mean_absolute_difference_in_changes_between_members_as_percent_of_their_mean_size": 71.4}, "B2GP-PLYP-D3(BJ) against ωB97M-V": {"on_each_member's_sign": {"agree": 3, "disagree": 0}, "on_each_pair's_order": {"agree": 3, "disagree": 0}, "mean_difference": -0.117, "mean_absolute_difference_as_percent_of_the_mean_size": 4.0, "mean_absolute_difference_in_changes_between_members_as_percent_of_their_mean_size": 35.7}, "CCSD(T) against ωB97M-V": {"on_each_member's_sign": {"agree": 2, "disagree": 0}, "on_each_pair's_order": {"agree": 0, "disagree": 0, "too_close_to_tell": 1}, "mean_difference": -0.3, "mean_absolute_difference_as_percent_of_the_mean_size": 10.6, "mean_absolute_difference_in_changes_between_members_as_percent_of_their_mean_size": 75.0}}}]}